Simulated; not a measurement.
{"formula": "C6H5O3PSn", "space_group": "Cc", "property": "dielectric response", "method": {"name": "r²SCAN perturbation theory for the field, and r²SCAN+rVV10 finite displacements for the vibrations, at 0 K", "program": "dft"}, "notes": ["Harmonic stretches of bonds to H lie several per cent above the real ones.", "Any group that turns in the real crystal, and would add to the static permittivity, is held here in one orientation.", "The indices and the reflectance, at normal incidence, hold well below the gap and above the vibrations, and the polarisability is by Clausius and Mossotti's relation. A single permittivity is a mean over directions, and the single index and the reflectance follow from the mean electronic permittivity. The principal indices are listed lowest first, and the birefringence is their spread.", "Tensors have x along a and y in the plane of a and b, and a Born tensor is that of the atom at its site's listed position, with a row for each direction of the field. An element's sites are numbered in the structure's order.", "The listed frequencies are harmonic, at Γ and transverse, with each degenerate set given once. Stability away from Γ wasn't calculated.", "The static permittivity is for a cell that keeps its shape, so it leaves out any part from a piezoelectric strain.", "The values leave out spin–orbit coupling.", "The remaining notes are on the crystal's structure and ground state.", "The gap in r²SCAN+rVV10 is typically 20 to 30% too narrow, by our tests."], "caution": "The crystal's structure or ground state is in some doubt; see the notes after the results.", "values": {"static_permittivity": 4.8, "electronic_permittivity": 3.13, "ionic_permittivity": 1.67, "refractive_index": 1.77, "principal_refractive_indices": [1.689, 1.803, 1.814], "birefringence": 0.125, "reflectance_below_the_gap": 0.077, "electronic_polarisability_Å3_per_formula_unit": 18.2, "static_permittivity_tensor": [[5.26, 0, -0.1], [0, 4.31, 0], [-0.1, 0, 4.82]], "electronic_permittivity_tensor": [[3.1, 0, -0.22], [0, 3.25, 0], [-0.22, 0, 3.04]], "born_charges_e": [{"site": "Sn", "mean": 2.75, "tensor": [[2.93, 0.04, -0.06], [-0.08, 2.34, 0.08], [-0.15, 0.05, 2.98]]}, {"site": "H1", "mean": 0.07, "tensor": [[0.18, 0.01, 0.06], [-0.01, -0.01, -0.08], [0.04, -0.08, 0.04]]}, {"site": "H2", "mean": 0.14, "tensor": [[0.16, -0.06, 0.01], [-0.04, 0.08, -0.02], [0.02, 0.02, 0.19]]}, {"site": "H3", "mean": 0.08, "tensor": [[0.02, 0.01, 0.16], [0, 0.19, -0.01], [0.13, -0.05, 0.02]]}, {"site": "H4", "mean": 0.1, "tensor": [[0.02, 0.01, 0.13], [0.03, 0.21, -0.05], [0.11, 0.02, 0.07]]}, {"site": "H5", "mean": 0.07, "tensor": [[0.04, 0.13, 0.01], [0.15, -0.03, 0.06], [0.02, -0.01, 0.19]]}, {"site": "C1", "mean": -0.02, "tensor": [[-0.14, 0.06, -0.09], [0.1, 0.06, 0.16], [-0.07, 0.11, 0.02]]}, {"site": "C2", "mean": -0.16, "tensor": [[-0.11, 0.27, 0.05], [0, -0.2, 0.12], [-0.07, -0.04, -0.18]]}, {"site": "C3", "mean": -0.12, "tensor": [[-0.04, -0.05, -0.21], [0.03, -0.24, -0.03], [-0.11, 0.01, -0.1]]}, {"site": "C4", "mean": -0.09, "tensor": [[-0.03, 0.07, -0.14], [-0.17, -0.19, 0.08], [-0.01, -0.08, -0.05]]}, {"site": "C5", "mean": -0.08, "tensor": [[-0.04, -0.18, 0.06], [-0.09, -0.01, -0.02], [0.01, 0.05, -0.19]]}, {"site": "C6", "mean": -0.51, "tensor": [[-0.47, 0, 0], [-0.05, -0.43, 0.2], [-0.14, 0.08, -0.63]]}, {"site": "P", "mean": 3.64, "tensor": [[3.86, -0.38, 0.13], [0.43, 3.21, -0.1], [0.47, -0.24, 3.84]]}, {"site": "O1", "mean": -1.99, "tensor": [[-1.58, -0.94, -0.36], [-1.1, -2.75, -0.48], [-0.47, -0.53, -1.65]]}, {"site": "O2", "mean": -1.94, "tensor": [[-2.36, -0.41, -1.05], [-0.25, -1.24, -0.01], [-1.0, -0.04, -2.21]]}, {"site": "O3", "mean": -1.93, "tensor": [[-2.45, 0.09, 1.3], [-0.28, -1.0, 0.22], [1.21, -0.13, -2.33]]}], "infrared_active_frequencies_cm-1": [42, 53, 71, 78, 84, 93, 93, 110, 115, 127, 133, 144, 148, 156, 174, 204, 208, 224, 238, 250, 255, 318, 324, 379, 383, 391, 409, 411, 426, 449, 449, 524, 531, 547, 554, 570, 580, 629, 630, 713, 716, 729, 730, 763, 766, 872, 878, 945, 947, 973, 986, 993, 993, 1009, 1013, 1015, 1019, 1026, 1030, 1045, 1055, 1059, 1091, 1096, 1113, 1150, 1152, 1169, 1190, 1203, 1207, 1332, 1333, 1363, 1363, 1459, 1465, 1510, 1510, 1604, 1605, 1622, 1625, 3142, 3142, 3161, 3164, 3171, 3172, 3177, 3180, 3184, 3185], "permittivity_that_each_adds": [0.1, 0.01, 0.06, 0.01, 0.09, 0.0, 0.0, 0.05, 0.02, 0.01, 0.0, 0.01, 0.07, 0.01, 0.33, 0.15, 0.02, 0.0, 0.0, 0.0, 0.08, 0.0, 0.01, 0.05, 0.03, 0.07, 0.0, 0.0, 0.01, 0.01, 0.0, 0.01, 0.0, 0.04, 0.03, 0.05, 0.02, 0.0, 0.0, 0.0, 0.01, 0.0, 0.01, 0.0, 0.0, 0.0, 0.0, 0.0, 0.0, 0.03, 0.04, 0.0, 0.0, 0.0, 0.0, 0.0, 0.05, 0.06, 0.0, 0.06, 0.0, 0.0, 0.02, 0.0, 0.01, 0.0, 0.01, 0.0, 0.0, 0.0, 0.0, 0.0, 0.0, 0.0, 0.0, 0.0, 0.0, 0.0, 0.0, 0.0, 0.0, 0.0, 0.0, 0.0, 0.0, 0.0, 0.0, 0.0, 0.0, 0.0, 0.0, 0.0, 0.0], "other_optical_frequencies_cm-1": [], "highest_polar_longitudinal_frequency_cm-1": 3185}, "structure": {"cell": {"a": 4.873, "b": 23.131, "c": 6.821, "beta": 107.19}, "sites": [["Sn", "4a", 0, 0.0594, 0], ["H", "4a", -0.1525, 0.2487, 0.6152], ["H", "4a", 0.1969, 0.4138, 0.8509], ["H", "4a", 0.163, 0.3329, 0.6089], ["H", "4a", 0.1314, 0.1757, 0.6238], ["H", "4a", 0.0923, 0.2568, 0.3762], ["C", "4a", -0.1275, 0.2833, 0.7262], ["C", "4a", 0.065, 0.3763, 0.8572], ["C", "4a", 0.0456, 0.3307, 0.721], ["C", "4a", 0.2475, 0.1745, 0.5107], ["C", "4a", 0.2268, 0.2196, 0.3731], ["C", "4a", 0.4119, 0.1257, 0.5011], ["P", "4a", 0.3857, 0.0628, 0.6486], ["O", "4a", 0.1711, 0.0235, 0.497], ["O", "4a", 0.1808, 0.4669, 0.2241], ["O", "4a", 0.2795, 0.084, 0.8256]], "relaxed_in": "r²SCAN+rVV10", "starting_structure": "a measured one from the Crystallography Open Database"}, "ground_state": {"method": "r²SCAN+rVV10", "program": "dft", "energy_above_hull_meV_per_atom": 118, "magnetic_order": "none"}, "notes_on_the_results": {"notes": ["Light that passes straight through the layers has indices of 1.689 and 1.814, which differ by 0.125.", "For a field straight across the layers the static permittivity is 4.31. Of the 1.67 that the ions add to the mean permittivity, 0.33 comes from the vibration at 174 cm⁻¹ (kinetic energy 43% O, 32% Sn and 16% C) and 0.15 from that at 204 cm⁻¹ (55% C, 20% Sn and 12% O). The polar vibrations' mean frequency, weighted by what each adds and taken over inverse squares, is 121 cm⁻¹.", "The lowest optical vibration's kinetic energy is 46% Sn, 32% O and 15% P, and the highest one's 91% H.", "The remaining notes are on the crystal's structure and ground state.", "The crystal's relaxation moved far from the starting structure.", "Its volume ends 7% smaller and its cell's b ends 6% shorter than in the measured structure from which it began. The calculation leaves out thermal and zero-point expansion."], "on_the_method": {"known_error": "In our tests against measurements, in r²SCAN, electronic permittivities of main-group and closed-shell compounds were typically 4% too high (65 crystals), and static ones under 20 were 4% off (85, mostly measured at room temperature), but no tested crystal was molecular or hydrogen-bonded."}}, "run_times": {"this_property": ["r²SCAN+rVV10 finite-difference Γ-point phonons with their ground state (32 atoms, 30 k-points): 8.9 min on 16 vCPUs (Intel Xeon).", "r²SCAN DFPT permittivity and Born charges with their ground state (32 atoms, 30 k-points, further k-points of its own for the field's response): 26 s on 16 vCPUs (Intel Xeon).", "Together these used 2.5 vCPU-hours."]}}